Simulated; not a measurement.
{"formula": "Na2B2S5", "space_group": "Pnma", "property": "lattice thermal conductivity", "of": {"temperature_K": 600}, "method": {"name": "the phonons' Boltzmann equation with three-phonon, four-phonon and isotope scattering, and wave-like tunnelling between branches, on forces from r²SCAN", "program": "The DFT code, phono3py 4.13 and FourPhonon 1.3, with our own scripts for the force constants", "known_error": "In our tests near 300 K, some in PBEsol, crystals that were too anharmonic for this method or had imaginary modes came out at 0.3 to 4 times the measured value."}, "notes": ["An element's sites are numbered in the order in which the structure lists them.", "Wavevectors q are in the reciprocal axes of the conventional cell.", "The remaining notes are on the crystal's structure and ground state.", "The gap in r²SCAN is typically 20 to 30% too narrow, by our tests."], "caution": "Some of these results are doubtful; see the notes after them.", "structure": {"cell": {"a": 12.518, "b": 7.447, "c": 8.314}, "sites": [["Na", "8d", 0.1661, 0.004, 0.0016], ["B", "4c", 0.0147, 0.25, 0.2913], ["B", "4c", 0.1227, 0.25, 0.5941], ["S", "4c", 0.1492, 0.25, 0.3775], ["S", "4c", 0.2283, 0.25, 0.7361], ["S", "4c", 0.4049, 0.25, 0.0657], ["S", "4c", 0.4845, 0.25, 0.8449], ["S", "4c", 0.4935, 0.25, 0.4193]], "relaxed_in": "r²SCAN", "starting_structure": "a measured one from the Crystallography Open Database"}, "values": {"conductivity_W_per_m_K": null}, "ground_state": {"method": "r²SCAN", "program": "dft", "energy_above_hull_meV_per_atom": 0, "magnetic_order": "none"}, "notes_on_the_results": {"notes": ["The conductivity isn't settled, since at 600 K the calculated widths of its phonons are on average 21.1% of their frequencies, counting none as over 100%, and we trust this perturbation theory only up to 8%. Without four-phonon scattering, whose calculated rates are unsure once they are so high, the mean width would be 10.0%. The fitted force constants give no imaginary phonon.", "The solution itself came to 0.48 W/(m K), as a mean over directions. That and the figures below may be far off, and count as no values. In our tests, crystals that were too anharmonic mostly came out at 0.4 to 0.9 times their measured conductivities, but CuI at 4 times. The force constants were fitted to the forces in 40 randomly displaced supercells, with Born charges found by perturbation theory with r²SCAN.", "By direction, the solution came to 0.53 W/(m K) along a, 0.29 along b and 0.62 along c.", "The heat capacity is 1.79 MJ/(m³ K). In displacements as large as classical thermal motion's, the cubic forces are 25% of the harmonic ones. The strongest bonds set that figure, which says little of a loosely held atom. Over all the modes, most of which carry little heat, the phonons' widths are on average 21.1% of their frequencies, and would be 10.0% without four-phonon scattering. Four-phonon collisions make 32% of the scattering of those that carry the heat.", "Half of the heat is carried by phonons below 27 cm⁻¹, and nine tenths below 72, in a spectrum that reaches 979 and whose widest gap runs from 493 to 809. Half is carried by free paths of over 3.9 nm, in modes that hold 0.43% of the heat capacity. Half is carried by phonons that are faster than 2.0 km/s, and half by those that live longer than 1.7 ps. These medians follow whichever modes still carry the heat, so more scattering can raise them. Those figures are of the mean over directions. In the worst one, half of the heat is carried by modes that hold 0.26% of the heat capacity, and the carriers' velocities have a median component that way of 1.6 km/s, and their lifetimes a median of 1.4 ps. In the best, those are 0.15%, 1.7 km/s and 1.8 ps.", "By frequency, in steps of 20 cm⁻¹ from zero, the shares of the heat are 15, 53, 16, 7, 2, 1 and 1%, with 4% above 140. By branch, counted from the lowest at each wavevector, the first 6 carry 22, 25, 17, 10, 5 and 2%, and the other 102 together 20%.", "These are the 8 modes with the largest shares of the heat on this mesh of 147 wavevectors, each with its number of equivalent wavevectors, its frequency, speed and lifetime, and their joint share: branch 2 at q = (0, 1/7, 1/7), ×4, 22 cm⁻¹, 2.4 km/s, 5.7 ps, 4.5%; branch 2 at q = (0, 0, 1/7), ×2, 17 cm⁻¹, 2.9 km/s, 7.3 ps, 4.5%; branch 2 at q = (1/3, 1/7, 1/7), ×8, 26 cm⁻¹, 2.5 km/s, 2.1 ps, 4.2%; branch 1 at q = (0, 1/7, 1/7), ×4, 19 cm⁻¹, 2.7 km/s, 3.7 ps, 3.9%; branch 4 at q = (1/3, 0, 0), ×2, 36 cm⁻¹, 3.3 km/s, 2.5 ps, 3.5%; branch 1 at q = (1/3, 1/7, 0), ×4, 24 cm⁻¹, 2.5 km/s, 2.9 ps, 3.5%; branch 3 at q = (0, 1/7, 0), ×2, 23 cm⁻¹, 3.3 km/s, 3.8 ps, 3.5%; branch 3 at q = (0, 0, 1/7), ×2, 24 cm⁻¹, 3.8 km/s, 3.4 ps, 3.3%. The modes nearest Γ also stand for the longer waves that the mesh misses, so their shares, and those of the lowest frequencies, depend on the mesh. The four-phonon rates are sampled at random, so the lifetime and share of a mode that is scattered mostly that way can be far off.", "It would be 16% higher without four-phonon scattering, the same with one isotope of each element, and the same by relaxation times. Tunnelling between modes gives 71% of it, or 0.34 W/(m K), which is left out of the shares of the heat above. Our own correction for the longest sound waves, which phono3py's mesh samples poorly, gives 5% of the conductivity. In grains of 100 nm, whose walls scatter every phonon, it is 0.47 W/(m K), or 98% as much. That includes 0.34 W/(m K) of tunnelling, which was calculated again with the walls' scattering added to the modes' widths. Of the heat in those grains, tunnelling aside, half is carried below 29 cm⁻¹ and nine tenths below 76, and the lowest three branches carry 62%. With tunnelling, the conductivity within such a grain is 0.52 W/(m K) along a, 0.28 along b and 0.61 along c. Tunnelling isn't calculated again for the mean values without four-phonon scattering and with one isotope of each element, but is held at 0.34 W/(m K).", "By the fitted force constants, the lowest optical mode at Γ is 35 cm⁻¹, moving the atoms mostly along b, with 67% of its kinetic energy on S (26% on S3 and 21% on S5) and 26% on Na; and the lowest mode of the waves that double the cell, at q = (1/2, 0, 0), is 19 cm⁻¹, moving the atoms mostly along b, with 69% of its kinetic energy on S (15% on S3 and 14% on S5) and 22% on Na. Under 40 cm⁻¹ the fit can be off by tens of cm⁻¹, and can hide a weak instability. A mode can be low because its atoms are heavy, so these shares needn't show which atom is held most loosely.", "At 600 K its phonons are strongly damped. Heat then also shifts their frequencies, which is left out, and can change the value by a third or more. The widths and the four-phonon share may be too high, and the conductivity too low, since the crystal has stiff bonds, with phonons up to 979 cm⁻¹, and where such bonds swing, as in a molecular ion, this method can overstate four-phonon scattering.", "A separate calculation of its harmonic spectrum, by frozen waves, found no imaginary mode at its own wavevectors."]}, "run_times": {"this_property": ["Drawing of randomly displaced supercells: 2 s on 4 vCPUs (AMD EPYC).", "r²SCAN single point, 44 runs: from 14 s (108 atoms, 4 k-points) to 61 s (180 atoms, 2×2×2 k-mesh) on 16 vCPUs (AMD EPYC), summing to 16 min.", "r²SCAN DFPT permittivity and Born charges with their ground state (36 atoms, 24 k-points, further k-points of its own for the field's response): 46 s on 16 vCPUs (AMD EPYC).", "phono3py and FourPhonon, phonon Boltzmann transport with three-phonon scattering and randomly sampled four-phonon processes, after a fit of force constants to given forces (36 atoms, 147 three-phonon q-points): 9.2 min on 16 vCPUs (AMD EPYC).", "Together these used 6.8 vCPU-hours."]}}